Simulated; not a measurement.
{"formula": "BaAu2SiTe4", "space_group": "I222", "property": "electric field gradients and quadrupole couplings", "method": {"name": "r²SCAN+rVV10", "program": "dft", "known_error": "These runs use's own PAW data, which differ from the ground state's."}, "notes": ["The gradients are for atoms at rest. Vzz is the tensor's principal value of largest size. A coupling is the size of eQVzz/h, for the isotope's tabulated quadrupole moment Q (Stone, IAEA, INDC(NDS)-0833, 2021).", "Spin–orbit coupling is left out, which can move the gradients at and beside Au and Te. In our tests it moved some heavy elements' by next to nothing, and Bi's in Bi₂Se₃ by over half.", "The remaining notes are on the crystal's structure and ground state.", "The ground state's two gaps alone don't show whether spin–orbit coupling has inverted the bands.", "Without spin–orbit coupling, a narrow gap in r²SCAN+rVV10 of a compound of Sb, Te, Hg or Tl can be too wide as well as too narrow."], "caution": "Some of these results are doubtful; see the notes after them.", "structure": {"cell": {"a": 7.174, "b": 8.279, "c": 8.738}, "sites": [["Ba", "2a", 0, 0, 0], ["Au", "4j", 0, 0.5, 0.1676], ["Si", "2c", 0, 0, 0.5], ["Te", "8k", 0.201, 0.1814, 0.6653]], "relaxed_in": "r²SCAN+rVV10", "starting_structure": "a calculated one from the Open Quantum Materials Database"}, "values": {"sites": {"Ba": {"Vzz_1e21_V_per_m2": -4.23, "asymmetry": 0.74, "isotope": "137Ba", "quadrupole_coupling_size_MHz": 24.1, "highest_NQR_line_MHz": 13.1}, "Au": {"Vzz_1e21_V_per_m2": -35.9, "asymmetry": 0.15, "Vzz_axis": "towards a neighbouring Te", "isotope": "197Au", "quadrupole_coupling_size_MHz": 474, "highest_NQR_line_MHz": 238}, "Si": {"Vzz_1e21_V_per_m2": 0.6, "asymmetry": 0.89}, "Te": {"Vzz_1e21_V_per_m2": -40.6, "asymmetry": 0.9}}}, "ground_state": {"method": "r²SCAN+rVV10", "program": "dft", "energy_above_hull_meV_per_atom": 39, "magnetic_order": "none"}, "notes_on_the_results": {"notes": ["By Löwdin's projections in the DFT code, Au's d orbitals hold 9.77 electrons, and dxy + dx²−y² − (dxz + dyz)/2 − dz² is +0.14, with z along the axis of Vzz. These counts move charge from anions to cations, so they compare only between sites with like neighbours, and to about 0.03 electron. A positive imbalance makes Vzz more positive, but uneven p orbitals, which aren't counted, often outweigh it.", "The gradient at Au is less sure than the known error says. Those of linear gold(I) were 11 to 38% too small, and those of square-planar gold(III) up to 1.9 mm/s off, most of all where the measured one is near zero.", "Where the asymmetry is near 1, Vzz's sign and axis say little."]}, "run_times": {"this_property": ["r²SCAN+rVV10 single point with electric field gradients (8 atoms, 144 k-points): 15 s on 4 vCPUs (Intel Xeon).", "r²SCAN+rVV10 single point (8 atoms, 144 k-points): 44 s on 4 vCPUs (AMD EPYC).", "Together these used 3.9 vCPU-minutes."]}}